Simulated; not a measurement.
{"formula": "V6CrMn2", "space_group": "C2/m", "property": "altermagnetism and spin splitting", "method": {"name": "r²SCAN", "program": "dft", "known_error": "Its classing of a given order agreed with a second analysis for all 137 antiferromagnets in our tests, so it is as sure as the calculated order and structure."}, "notes": ["In the calculated order, spins are opposed in all of the Mn–V3 pairs at 2.53 Å and in all of the Mn–V1 pairs at 2.53 Å. An element's sites are numbered as they come in the structure. The real crystal's pattern can be another.", "The remaining notes are on the crystal's structure and ground state.", "r²SCAN puts the magnetic metals Cr, Fe and Co too low in energy beside many of their compounds, so one that has been made can seem unstable, most of all where that element is among its competing phases.", "r²SCAN can give a metal moments that are too large, or that the real one lacks, and can choose the wrong order."], "values": {"is_altermagnet": false, "largest_spin_moment_within_a_sphere_μB": 2.2}, "structure": {"cell": {"a": 9.29, "b": 2.929, "c": 8.901, "beta": 107.3}, "sites": [["V", "4i", 0.0016, 0, 0.3332], ["V", "4i", 0.3327, 0, 0.4431], ["V", "4i", 0.3332, 0, 0.1114], ["Cr", "2a", 0, 0, 0], ["Mn", "4i", 0.3338, 0, 0.78]], "relaxed_in": "r²SCAN", "starting_structure": "a calculated one from the Alexandria database"}, "ground_state": {"method": "r²SCAN", "program": "dft", "energy_above_hull_meV_per_atom": 46, "magnetic_order": "antiferromagnetic"}, "notes_on_the_results": {"notes": ["It isn't an altermagnet, since a translation takes one spin's atoms to the other's, which makes the two spins' bands the same at every k-point. None of the orders that were searched is one."]}}